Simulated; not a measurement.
{"formula": "Nb", "space_group": "P6_3/mmc", "property": "relaxed structure and formation energy", "method": {"name": "r²SCAN", "program": "dft", "known_error": "On elements in our tests, it missed measured volumes by 1.5% on average. Its competing phases and elements may have used any of our builds. Put on one zero, their energies agreed within 0.13 meV per atom in nine of ten, but about one magnetic run in fifty ended in another state."}, "notes": ["A learned potential took the relaxation's first steps, and DFT finished it. No distortion of lower symmetry was looked for, except any that an order of spins or orbitals brings, so the crystal may be unstable against one.", "The hull is built from a list of measured and predicted phases of these elements, in the same method. Most of those were relaxed by a learned potential and then loosely by DFT, which in a few left the potential's cell as it was.", "In our tests the cohesive energies of 22 transition metals missed by 0.4 eV per atom on average, and a compound carries its elements' errors in proportion.", "The states at the Fermi level are averaged over about 0.1 eV.", "A label such as Nb1 counts that element's sites, in the structure's order.", "The formation energy is relative to bcc Nb."], "values": {"formation_energy_eV_per_atom": 0.143, "energy_above_hull_meV_per_atom": 143, "cohesive_energy_eV_per_atom": 6.29, "band_gap_eV": 0.0, "states_at_fermi_level_per_eV_per_atom": 0.65, "unenhanced_sommerfeld_coefficient_mJ_per_K2_per_mol_of_atoms": 1.53, "density_g_per_cm3": 8.24, "volume_Å3_per_atom": 18.73, "magnetic_order": "none", "dimensions_of_bonding": 3, "is_polar": false, "nearest_neighbours_Å": {"Nb–Nb": 2.67}, "neighbours": {"Nb1": "12 Nb (6 at 2.70 and 6 at 3.21 Å) [icosahedron]", "Nb2": "16 Nb at 3.11 to 3.34 Å", "Nb3": "12 Nb at 2.67 to 3.19 Å [icosahedron]"}}, "measured": ["Measured on Nb (Im-3m): Sommerfeld coefficient 7.8 mJ/(K²·mol of atoms) (normal state, critically selected value, low-temperature calorimetry).", "Measured on Nb (bcc, Im-3m): Sommerfeld coefficient 7.66 mJ/(K²·mol of atoms).", "Measured on Nb (bcc, Im-3m): Sommerfeld coefficient 7.79 mJ/(K²·mol of atoms).", "Measured on Nb (Im-3m): band gap 0 eV (a metal, no gap).", "Measured on Nb (phase not stated): band gap 0 eV (a metal, no gap).", "Measured on Nb (Im-3m): cohesive energy 7.47 eV per atom (0 K).", "Measured on Nb (Im-3m): cohesive energy 172.5 kcal/mol (heat of atomization).", "Measured on Nb (Im-3m): cohesive energy 173 kcal/mol, or 7.5 eV per atom (heat of atomisation).", "Measured on Nb (Im-3m): density 8.57 g/cm³ (at STP).", "Measured on Nb (cubic, Im-3m): density 8.57 g/cm³ (298 K).", "Measured on Nb (bc cubic, Im-3m): density 8.57 g/cm³ (293 K).", "Measured on Nb (Im-3m): volume 17.98 Å³/atom (diffraction).", "Measured on Nb (Im-3m): volume 18.07 Å³/atom (diffraction)."], "structure": {"cell": {"a": 5.477, "c": 8.65}, "sites": [["Nb", "2a", 0, 0, 0], ["Nb", "4f", "1/3", "2/3", 0.062], ["Nb", "6h", 0.8292, 0.6584, 0.25]], "relaxed_in": "r²SCAN", "before_relaxation": {"source": "a calculated one from the Alexandria database", "space_group": "P6_3/mmc", "cell": {"a": 5.496, "c": 8.686}, "sites": [["Nb", "2a", 0, 0, 0], ["Nb", "4f", "1/3", "2/3", 0.062], ["Nb", "6h", 0.8291, 0.6582, 0.25]]}}, "notes_on_the_results": {"notes": ["Another structure of this formula, a measured one (COD 9008546) in space group Im-3m, lies 143 meV per atom below the crystal. That structure has a formation energy of 0.000 eV per atom and 18.0 Å³ per atom, and is listed with 1 atom in its primitive cell. On its own mesh of k-points, that structure's gap is zero in r²SCAN.", "No lower state came from starting with parallel or opposed spins."]}, "run_times": {"relaxation_and_ground_state": ["The learned potential PET-MAD, first guess at the structure, which DFT may not use (12 atoms): 15 s on 4 vCPUs (AMD EPYC).", "r²SCAN single point, 7 runs (12 atoms): from 9 s (196 k-points, light settings) to 18 s (486 k-points) on 4 vCPUs (AMD EPYC), summing to 1.8 min.", "r²SCAN single point (12 atoms, 196 k-points, spin-polarised, light settings): 15 s on 16 vCPUs (AMD EPYC).", "r²SCAN relaxation, 2 runs (12 atoms, 5 steps): 8 s (245 k-points) and 12 s (486 k-points) on 16 vCPUs (AMD EPYC).", "r²SCAN single point with band energies (12 atoms, 245 k-points, bands at 95 k-points): 9 s on 16 vCPUs (AMD EPYC).", "Together these used 20 vCPU-minutes."]}}